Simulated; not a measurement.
{"material": "amorphous Hf₀.₈Al₀.₂O₁.₉ on 3C-SiC", "family": "amorphous insulators on silicon, germanium and other cubic channels", "design": {"channel": "3C-SiC", "host": "Hf", "guest": "Al", "share": 0.2, "nitrogen": 0}, "what": "one periodic stack of amorphous Hf₀.₈Al₀.₂O₁.₉ and 3C-SiC(001), with two interfaces", "formula": "Al6Hf24C60O77Si70", "method": "A stack is periodic, with two abrupt interfaces on 3C-SiC(001), and has no native oxide, interlayer, hydrogen or fixed charge. Both of the channel's faces end in Si. The insulator has just enough extra anions to take the electrons of the faces' cut bonds. The insulator was melted and quenched between the faces by the learned potential PET-MAD, with every mass set to 25 u, under restraints that keep the channel whole, its back bonds free of anions, the anions apart and the film unpolarised. Then r²SCAN relaxed it for up to about eight steps at one k-point, with the channel's inner planes held, and lined up the two sides by the potentials at their atoms. The insulator's edges are medians over 6 cells of the glass alone, which PET-MAD quenched and r²SCAN relaxed. They are from PBE0 with 1/ε∞ of exact exchange, in one snapshot of PET-MAD's zero-point and 300 K vibrations. The channel's edges are HSE06's at r²SCAN's lattice, with the valence edge raised as spin–orbit coupling raises r²SCAN's. The code is our DFT code, but for the channel's lattice and spin–orbit shift and the glass's ε∞, which are VASP's.", "check_against_measurements": {"summary": "This method failed its check, against internal photoemission from one group on 12 channels and photoemission from seven groups on silicon. Between channels, a change in the insulator's conduction edge over the channel's valence edge was 0.68 eV off (root mean square), where 0.5 was allowed and predicting no change gives 0.70. A change of insulator was 0.69 eV off for electrons, against 0.64, and 0.87 for holes, against 0.92. Without silica, both were about twice as far off as predicting no change. Against internal photoemission, the conduction edges of insulators other than silica lay 0.5 eV too low on silicon, on average, and 0.5 eV too high on germanium. Barriers for holes were 0.7 eV too high on average, and Al₂O₃'s and HfO₂'s on silicon 0.9 to 2.3 eV too high. Nine of the alloy channels weren't compared, SiGe among them. The channel's gap, which the barrier for electrons subtracts, is unchecked, as are the density, the permittivity and the bonds.", "properties": {}}, "caveats": ["The potential feels no long-range field, and it sets where the ions near the interface end up, and so the interface's dipole. Melting eight pairs again in r²SCAN moved their mean barriers by up to 0.7 eV, and the standard errors leave that out.", "A stack has a gap if r²SCAN gives it over 0.3 eV at its one k-point. The others are averaged in, and the mean is unsound if they are the majority.", "By our own rule, a cell is partly crystallised if its cations' strongest Bragg peak is over half a perfect crystal's. Glassy ones have 0.15 to 0.4 of it, and some lie between.", "The hybrid's gaps of these glasses can miss those of real films by about 2 eV either way. Silica's is 9.9 eV against a measured 8.9 (Afanas'ev and Stesmans, 2000)."], "this_stack": {"electron_barrier_ev": 2.232, "hole_barrier_ev": 1.937, "r2scan_gap_at_one_k_point_ev": 2.543}, "mean_of_all_stacks": {"electron_barrier_ev": 2.66, "hole_barrier_ev": 1.508, "percent_with_a_gap": 100.0}, "partly_crystallised": false, "strongest_bragg_peak_of_the_cations": 0.246, "mean_atom_of_the_channel_faces": {"bonds_to_insulator_anions": 2.05, "bonds_to_insulator_cations": 0.0, "bonds_along_the_face": 0.0, "share_with_under_four_bonds": 0.0}, "largest_force_left_ev_angstrom": 0.106, "quench_ps": 13.8, "structure_from_learned_potential": {"lattice_angstrom": [[8.708, 4.354, 0.0], [-4.354, 8.708, 0.0], [0.0, 0.0, 30.353]], "sites_fractional": [["Si", 0.9981, 0.0001, 0.4285], ["Si", 0.2952, 0.0996, 0.4296], ["Si", 0.1667, 0.3836, 0.4319], ["Si", 0.5316, 0.5153, 0.4324], ["Si", 0.4039, 0.801, 0.4293], ["Si", 0.702, 0.9012, 0.4282], ["Si", 0.5908, 0.199, 0.4292], ["Si", 0.8791, 0.2949, 0.4268], ["Si", 0.8192, 0.6071, 0.4269], ["Si", 0.1079, 0.7016, 0.4288], ["C", 0.243, 0.2493, 0.395], ["C", 0.3497, 0.95, 0.3948], ["C", 0.4564, 0.6503, 0.3952], ["C", 0.5478, 0.3558, 0.3966], ["C", 0.6472, 0.0509, 0.3943], ["C", 0.7551, 0.7528, 0.3932], ["C", 0.8475, 0.4511, 0.3926], ["C", 0.9437, 0.1476, 0.3934], ["C", 0.0525, 0.8501, 0.3942], ["C", 0.1517, 0.5449, 0.3963], ["Si", 0.0963, 0.1985, 0.358], ["Si", 0.2011, 0.9003, 0.3583], ["Si", 0.3029, 0.5968, 0.3597], ["Si", 0.3961, 0.3033, 0.3598], ["Si", 0.4986, 0.9999, 0.3584], ["Si", 0.603, 0.7012, 0.358], ["Si", 0.6974, 0.4011, 0.3579], ["Si", 0.7966, 0.0986, 0.3578], ["Si", 0.9032, 0.8015, 0.3576], ["Si", 0.0009, 0.4992, 0.358], ["C", 0.15, 0.05, 0.3228], ["C", 0.45, 0.15, 0.3228], ["C", 0.35, 0.45, 0.3228], ["C", 0.65, 0.55, 0.3228], ["C", 0.55, 0.85, 0.3228], ["C", 0.85, 0.95, 0.3228], ["C", 0.75, 0.25, 0.3228], ["C", 0.05, 0.35, 0.3228], ["C", 0.95, 0.65, 0.3228], ["C", 0.25, 0.75, 0.3228], ["Si", 0.0, 0.0, 0.2869], ["Si", 0.3, 0.1, 0.2869], ["Si", 0.2, 0.4, 0.2869], ["Si", 0.5, 0.5, 0.2869], ["Si", 0.4, 0.8, 0.2869], ["Si", 0.7, 0.9, 0.2869], ["Si", 0.6, 0.2, 0.2869], ["Si", 0.9, 0.3, 0.2869], ["Si", 0.8, 0.6, 0.2869], ["Si", 0.1, 0.7, 0.2869], ["C", 0.25, 0.25, 0.251], ["C", 0.35, 0.95, 0.251], ["C", 0.45, 0.65, 0.251], ["C", 0.55, 0.35, 0.251], ["C", 0.65, 0.05, 0.251], ["C", 0.75, 0.75, 0.251], ["C", 0.85, 0.45, 0.251], ["C", 0.95, 0.15, 0.251], ["C", 0.05, 0.85, 0.251], ["C", 0.15, 0.55, 0.251], ["Si", 0.1, 0.2, 0.2152], ["Si", 0.2, 0.9, 0.2152], ["Si", 0.3, 0.6, 0.2152], ["Si", 0.4, 0.3, 0.2152], ["Si", 0.5, 1.0, 0.2152], ["Si", 0.6, 0.7, 0.2152], ["Si", 0.7, 0.4, 0.2152], ["Si", 0.8, 0.1, 0.2152], ["Si", 0.9, 0.8, 0.2152], ["Si", 1.0, 0.5, 0.2152], ["C", 0.15, 0.05, 0.1793], ["C", 0.45, 0.15, 0.1793], ["C", 0.35, 0.45, 0.1793], ["C", 0.65, 0.55, 0.1793], ["C", 0.55, 0.85, 0.1793], ["C", 0.85, 0.95, 0.1793], ["C", 0.75, 0.25, 0.1793], ["C", 0.05, 0.35, 0.1793], ["C", 0.95, 0.65, 0.1793], ["C", 0.25, 0.75, 0.1793], ["Si", 0.0, 0.0, 0.1434], ["Si", 0.3, 0.1, 0.1434], ["Si", 0.2, 0.4, 0.1434], ["Si", 0.5, 0.5, 0.1434], ["Si", 0.4, 0.8, 0.1434], ["Si", 0.7, 0.9, 0.1434], ["Si", 0.6, 0.2, 0.1434], ["Si", 0.9, 0.3, 0.1434], ["Si", 0.8, 0.6, 0.1434], ["Si", 0.1, 0.7, 0.1434], ["C", 0.25, 0.25, 0.1076], ["C", 0.35, 0.95, 0.1076], ["C", 0.45, 0.65, 0.1076], ["C", 0.55, 0.35, 0.1076], ["C", 0.65, 0.05, 0.1076], ["C", 0.75, 0.75, 0.1076], ["C", 0.85, 0.45, 0.1076], ["C", 0.95, 0.15, 0.1076], ["C", 0.05, 0.85, 0.1076], ["C", 0.15, 0.55, 0.1076], ["Si", 0.0998, 0.2016, 0.0739], ["Si", 0.2008, 0.8995, 0.0718], ["Si", 0.2987, 0.6004, 0.0693], ["Si", 0.3973, 0.3013, 0.0736], ["Si", 0.5019, 0.9984, 0.0724], ["Si", 0.6002, 0.7003, 0.0691], ["Si", 0.6994, 0.4012, 0.0724], ["Si", 0.7989, 0.0999, 0.0734], ["Si", 0.8966, 0.7991, 0.0692], ["Si", 0.0016, 0.5021, 0.0696], ["C", 0.1474, 0.0533, 0.0394], ["C", 0.45, 0.1512, 0.0402], ["C", 0.3416, 0.4425, 0.036], ["C", 0.6457, 0.5456, 0.0333], ["C", 0.5552, 0.8546, 0.0321], ["C", 0.8453, 0.9553, 0.0355], ["C", 0.7503, 0.249, 0.0387], ["C", 0.0517, 0.3458, 0.037], ["C", 0.9481, 0.6504, 0.028], ["C", 0.2545, 0.7552, 0.0313], ["Si", 0.9971, 0.0141, 0.0038], ["Si", 0.2993, 0.1034, 0.0069], ["Si", 0.1973, 0.3746, 0.9971], ["Si", 0.4928, 0.4761, 0.0], ["Si", 0.4038, 0.8292, 0.9946], ["Si", 0.6991, 0.93, 0.9955], ["Si", 0.5964, 0.2054, 0.0057], ["Si", 0.9032, 0.2883, 0.0041], ["Si", 0.7944, 0.5661, 0.9933], ["Si", 0.0989, 0.7357, 0.9943], ["O", 0.7699, 0.3107, 0.6222], ["O", 0.463, 0.7913, 0.945], ["O", 0.3291, 0.3109, 0.8511], ["Hf", 0.0582, 0.6374, 0.6614], ["O", 0.5108, 0.105, 0.5994], ["O", 0.4581, 0.5178, 0.4793], ["O", 0.3474, 0.56, 0.5587], ["O", 0.3385, 0.9743, 0.9767], ["O", 0.5367, 0.608, 0.6362], ["O", 0.4906, 0.5135, 0.7859], ["O", 0.7704, 0.9713, 0.7665], ["Hf", 0.0125, 0.9435, 0.6494], ["O", 0.4608, 0.7756, 0.5363], ["O", 0.9688, 0.0036, 0.7131], ["Hf", 0.3462, 0.8507, 0.8045], ["O", 0.937, 0.5627, 0.8802], ["Al", 0.5854, 0.6659, 0.6916], ["Hf", 0.2651, 0.1689, 0.8122], ["O", 0.444, 0.1496, 0.4541], ["O", 0.3007, 0.0771, 0.6657], ["O", 0.5742, 0.4429, 0.575], ["O", 0.5419, 0.8392, 0.7843], ["Hf", 0.8467, 0.3396, 0.8115], ["O", 0.6853, 0.5654, 0.4574], ["Hf", 0.1878, 0.4355, 0.5369], ["Hf", 0.754, 0.9168, 0.7008], ["O", 0.6766, 0.964, 0.8446], ["O", 0.4175, 0.0419, 0.8295], ["O", 0.7225, 0.7174, 0.7356], ["Hf", 0.7197, 0.5166, 0.6169], ["O", 0.9597, 0.1676, 0.8139], ["O", 0.7375, 0.2486, 0.4542], ["Hf", 0.3931, 0.4614, 0.6185], ["O", 0.1525, 0.682, 0.9465], ["O", 0.6985, 0.7075, 0.8646], ["Hf", 0.3581, 0.8722, 0.6846], ["O", 0.5727, 0.8484, 0.6766], ["O", 0.0145, 0.3468, 0.5545], ["Hf", 0.6298, 0.1698, 0.6452], ["O", 0.555, 0.8484, 0.4529], ["Al", 0.0783, 0.549, 0.9151], ["O", 0.7378, 0.8711, 0.9474], ["Hf", 0.552, 0.6019, 0.5308], ["O", 0.5537, 0.3371, 0.9762], ["O", 0.4132, 0.6762, 0.7135], ["O", 0.1674, 0.1852, 0.7496], ["Hf", 0.9908, 0.0017, 0.7787], ["O", 0.7179, 0.5289, 0.6853], ["O", 0.7637, 0.6413, 0.5596], ["O", 0.0601, 0.4226, 0.8001], ["O", 0.1887, 0.5903, 0.8697], ["O", 0.0594, 0.3536, 0.6675], ["Al", 0.7531, 0.5546, 0.892], ["O", 0.2468, 0.3862, 0.4778], ["O", 0.2501, 0.9768, 0.5439], ["Hf", 0.609, 0.8618, 0.896], ["O", 0.5, 0.5225, 0.8808], ["O", 0.0411, 0.7918, 0.5996], ["O", 0.0411, 0.8829, 0.975], ["O", 0.3279, 0.8695, 0.6167], ["Hf", 0.9764, 0.2842, 0.6135], ["Al", 0.9478, 0.6622, 0.5686], ["Hf", 0.7357, 0.7783, 0.8023], ["O", 0.8579, 0.4187, 0.9747], ["O", 0.1291, 0.4277, 0.9521], ["O", 0.4309, 0.2302, 0.7748], ["O", 0.9351, 0.5404, 0.6146], ["O", 0.8319, 0.5706, 0.7957], ["O", 0.2765, 0.4168, 0.7266], ["Hf", 0.0489, 0.6167, 0.8188], ["O", 0.9502, 0.1515, 0.976], ["Al", 0.3508, 0.5609, 0.7537], ["O", 0.2319, 0.5691, 0.6376], ["Al", 0.8203, 0.5491, 0.7346], ["O", 0.8009, 0.0424, 0.6469], ["O", 0.0747, 0.1033, 0.6117], ["Hf", 0.3649, 0.2099, 0.7127], ["O", 0.281, 0.3041, 0.584], ["O", 0.85, 0.9491, 0.4538], ["O", 0.4692, 0.3143, 0.6626], ["O", 0.255, 0.7505, 0.4549], ["Hf", 0.3062, 0.0873, 0.5953], ["Hf", 0.5767, 0.0619, 0.7848], ["O", 0.153, 0.8161, 0.6821], ["O", 0.7332, 0.6109, 0.9463], ["Hf", 0.2699, 0.7825, 0.5608], ["O", 0.7228, 0.4032, 0.8622], ["O", 0.0968, 0.6272, 0.5369], ["O", 0.6349, 0.0753, 0.9753], ["O", 0.5895, 0.1082, 0.7094], ["O", 0.0142, 0.344, 0.4537], ["O", 0.3645, 0.9796, 0.743], ["O", 0.4112, 0.5567, 0.9635], ["O", 0.8792, 0.7861, 0.6665], ["O", 0.2615, 0.2329, 0.9768], ["O", 0.171, 0.972, 0.812], ["Hf", 0.516, 0.383, 0.8334], ["Hf", 0.3626, 0.6388, 0.906], ["O", 0.8566, 0.3614, 0.7441], ["O", 0.6674, 0.2374, 0.8045], ["O", 0.1452, 0.0511, 0.4533], ["O", 0.4162, 0.7955, 0.8646], ["O", 0.2349, 0.6732, 0.7853], ["Hf", 0.0684, 0.3638, 0.7326], ["O", 0.0028, 0.5752, 0.722], ["O", 0.9606, 0.6541, 0.4538], ["O", 0.9506, 0.8079, 0.8041]]}, "structure_after_r2scan": {"lattice_angstrom": [[8.708, 4.354, 0.0], [-4.354, 8.708, 0.0], [0.0, 0.0, 30.353]], "sites_fractional": [["Si", 0.9988, 0.0002, 0.4286], ["Si", 0.296, 0.0992, 0.4296], ["Si", 0.1674, 0.3818, 0.4333], ["Si", 0.5309, 0.511, 0.4327], ["Si", 0.4051, 0.8013, 0.4297], ["Si", 0.7026, 0.9018, 0.4283], ["Si", 0.5922, 0.1987, 0.4289], ["Si", 0.8799, 0.2948, 0.4269], ["Si", 0.8197, 0.6075, 0.4276], ["Si", 0.1085, 0.7008, 0.4294], ["C", 0.2436, 0.2494, 0.3953], ["C", 0.35, 0.9494, 0.3949], ["C", 0.4568, 0.6488, 0.3962], ["C", 0.5491, 0.355, 0.3961], ["C", 0.648, 0.0507, 0.3941], ["C", 0.7551, 0.7523, 0.3937], ["C", 0.8475, 0.4516, 0.393], ["C", 0.9445, 0.1478, 0.3934], ["C", 0.0531, 0.8495, 0.3945], ["C", 0.1523, 0.5438, 0.3972], ["Si", 0.097, 0.1989, 0.3583], ["Si", 0.2012, 0.9001, 0.3585], ["Si", 0.3029, 0.5963, 0.3602], ["Si", 0.3964, 0.303, 0.3599], ["Si", 0.4989, 0.9997, 0.3585], ["Si", 0.603, 0.7007, 0.3584], ["Si", 0.6982, 0.4014, 0.3579], ["Si", 0.7974, 0.0987, 0.3578], ["Si", 0.9032, 0.8013, 0.358], ["Si", 0.0013, 0.499, 0.3585], ["C", 0.15, 0.05, 0.3228], ["C", 0.45, 0.15, 0.3228], ["C", 0.35, 0.45, 0.3228], ["C", 0.65, 0.55, 0.3228], ["C", 0.55, 0.85, 0.3228], ["C", 0.85, 0.95, 0.3228], ["C", 0.75, 0.25, 0.3228], ["C", 0.05, 0.35, 0.3228], ["C", 0.95, 0.65, 0.3228], ["C", 0.25, 0.75, 0.3228], ["Si", 0.0, 0.0, 0.2869], ["Si", 0.3, 0.1, 0.2869], ["Si", 0.2, 0.4, 0.2869], ["Si", 0.5, 0.5, 0.2869], ["Si", 0.4, 0.8, 0.2869], ["Si", 0.7, 0.9, 0.2869], ["Si", 0.6, 0.2, 0.2869], ["Si", 0.9, 0.3, 0.2869], ["Si", 0.8, 0.6, 0.2869], ["Si", 0.1, 0.7, 0.2869], ["C", 0.25, 0.25, 0.251], ["C", 0.35, 0.95, 0.251], ["C", 0.45, 0.65, 0.251], ["C", 0.55, 0.35, 0.251], ["C", 0.65, 0.05, 0.251], ["C", 0.75, 0.75, 0.251], ["C", 0.85, 0.45, 0.251], ["C", 0.95, 0.15, 0.251], ["C", 0.05, 0.85, 0.251], ["C", 0.15, 0.55, 0.251], ["Si", 0.1, 0.2, 0.2152], ["Si", 0.2, 0.9, 0.2152], ["Si", 0.3, 0.6, 0.2152], ["Si", 0.4, 0.3, 0.2152], ["Si", 0.5, 1.0, 0.2152], ["Si", 0.6, 0.7, 0.2152], ["Si", 0.7, 0.4, 0.2152], ["Si", 0.8, 0.1, 0.2152], ["Si", 0.9, 0.8, 0.2152], ["Si", 1.0, 0.5, 0.2152], ["C", 0.15, 0.05, 0.1793], ["C", 0.45, 0.15, 0.1793], ["C", 0.35, 0.45, 0.1793], ["C", 0.65, 0.55, 0.1793], ["C", 0.55, 0.85, 0.1793], ["C", 0.85, 0.95, 0.1793], ["C", 0.75, 0.25, 0.1793], ["C", 0.05, 0.35, 0.1793], ["C", 0.95, 0.65, 0.1793], ["C", 0.25, 0.75, 0.1793], ["Si", 0.0, 0.0, 0.1434], ["Si", 0.3, 0.1, 0.1434], ["Si", 0.2, 0.4, 0.1434], ["Si", 0.5, 0.5, 0.1434], ["Si", 0.4, 0.8, 0.1434], ["Si", 0.7, 0.9, 0.1434], ["Si", 0.6, 0.2, 0.1434], ["Si", 0.9, 0.3, 0.1434], ["Si", 0.8, 0.6, 0.1434], ["Si", 0.1, 0.7, 0.1434], ["C", 0.25, 0.25, 0.1076], ["C", 0.35, 0.95, 0.1076], ["C", 0.45, 0.65, 0.1076], ["C", 0.55, 0.35, 0.1076], ["C", 0.65, 0.05, 0.1076], ["C", 0.75, 0.75, 0.1076], ["C", 0.85, 0.45, 0.1076], ["C", 0.95, 0.15, 0.1076], ["C", 0.05, 0.85, 0.1076], ["C", 0.15, 0.55, 0.1076], ["Si", 0.1004, 0.2003, 0.0738], ["Si", 0.2014, 0.8983, 0.0718], ["Si", 0.2978, 0.6009, 0.0697], ["Si", 0.3977, 0.2998, 0.0732], ["Si", 0.5023, 0.9972, 0.0714], ["Si", 0.6027, 0.7014, 0.0695], ["Si", 0.7008, 0.4008, 0.0727], ["Si", 0.7982, 0.1004, 0.073], ["Si", 0.8977, 0.7997, 0.0692], ["Si", 0.0026, 0.5013, 0.0697], ["C", 0.1471, 0.0518, 0.0398], ["C", 0.4501, 0.1509, 0.0396], ["C", 0.3432, 0.4434, 0.0357], ["C", 0.6523, 0.5465, 0.035], ["C", 0.558, 0.8518, 0.0312], ["C", 0.8453, 0.9559, 0.0356], ["C", 0.7493, 0.2503, 0.0383], ["C", 0.053, 0.345, 0.037], ["C", 0.952, 0.6503, 0.0287], ["C", 0.2551, 0.7539, 0.0331], ["Si", 0.9977, 0.0127, 0.0042], ["Si", 0.2999, 0.0955, 0.0069], ["Si", 0.2014, 0.3696, 0.9982], ["Si", 0.4977, 0.4884, 0.0034], ["Si", 0.4107, 0.8106, 0.9927], ["Si", 0.6994, 0.9333, 0.9953], ["Si", 0.5939, 0.2109, 0.005], ["Si", 0.9035, 0.288, 0.0044], ["Si", 0.8019, 0.5688, 0.9953], ["Si", 0.1046, 0.7362, 0.9956], ["O", 0.7813, 0.2973, 0.6246], ["O", 0.4703, 0.8169, 0.9383], ["O", 0.3681, 0.2845, 0.8565], ["Hf", 0.0876, 0.616, 0.6628], ["O", 0.5351, 0.0722, 0.6057], ["O", 0.4648, 0.4967, 0.4805], ["O", 0.3635, 0.5389, 0.5621], ["O", 0.3366, 0.9611, 0.9796], ["O", 0.5569, 0.58, 0.6407], ["O", 0.5031, 0.4983, 0.7924], ["O", 0.8086, 0.9604, 0.7668], ["Hf", 0.0712, 0.9217, 0.6545], ["O", 0.4845, 0.7495, 0.537], ["O", 0.0097, 0.9846, 0.7153], ["Hf", 0.379, 0.8328, 0.8003], ["O", 0.9597, 0.5638, 0.8816], ["Al", 0.6182, 0.6485, 0.6941], ["Hf", 0.3043, 0.1487, 0.8157], ["O", 0.4456, 0.1492, 0.4536], ["O", 0.305, 0.0462, 0.6656], ["O", 0.5972, 0.4275, 0.5754], ["O", 0.5771, 0.8332, 0.782], ["Hf", 0.8689, 0.3304, 0.8166], ["O", 0.686, 0.5661, 0.4587], ["Hf", 0.2031, 0.4119, 0.5412], ["Hf", 0.7932, 0.907, 0.7013], ["O", 0.7128, 0.9555, 0.8432], ["O", 0.4551, 0.0197, 0.8296], ["O", 0.7588, 0.7059, 0.7365], ["Hf", 0.7427, 0.5005, 0.6181], ["O", 0.9756, 0.1545, 0.8165], ["O", 0.738, 0.2484, 0.4542], ["Hf", 0.4194, 0.4333, 0.6194], ["O", 0.1683, 0.6872, 0.9477], ["O", 0.718, 0.6998, 0.8651], ["Hf", 0.3968, 0.8488, 0.6831], ["O", 0.6113, 0.8264, 0.676], ["O", 0.0387, 0.3209, 0.5655], ["Hf", 0.6525, 0.1518, 0.6491], ["O", 0.5556, 0.8506, 0.453], ["Al", 0.0998, 0.5538, 0.9162], ["O", 0.7453, 0.879, 0.947], ["Hf", 0.5754, 0.5786, 0.5294], ["O", 0.5483, 0.3487, 0.9771], ["O", 0.4476, 0.6588, 0.7178], ["O", 0.1854, 0.1633, 0.7554], ["Hf", 0.0253, 0.9929, 0.7815], ["O", 0.747, 0.5136, 0.6876], ["O", 0.7889, 0.6231, 0.5612], ["O", 0.081, 0.4084, 0.8037], ["O", 0.2128, 0.5876, 0.8711], ["O", 0.072, 0.2936, 0.6729], ["Al", 0.7798, 0.557, 0.8955], ["O", 0.2453, 0.3759, 0.4798], ["O", 0.2796, 0.9523, 0.5428], ["Hf", 0.6285, 0.8613, 0.8941], ["O", 0.5128, 0.5096, 0.892], ["O", 0.0821, 0.7647, 0.6025], ["O", 0.0409, 0.8802, 0.9759], ["O", 0.3522, 0.8428, 0.6165], ["Hf", 0.9825, 0.23, 0.6196], ["Al", 0.9718, 0.6432, 0.5721], ["Hf", 0.7678, 0.7698, 0.8033], ["O", 0.8615, 0.4202, 0.9752], ["O", 0.1482, 0.4323, 0.9526], ["O", 0.4548, 0.2042, 0.7723], ["O", 0.9547, 0.5295, 0.6191], ["O", 0.8578, 0.5602, 0.7978], ["O", 0.291, 0.396, 0.7305], ["Hf", 0.0755, 0.6067, 0.8198], ["O", 0.9505, 0.1507, 0.9765], ["Al", 0.3722, 0.5403, 0.7555], ["O", 0.251, 0.5207, 0.6419], ["Al", 0.8464, 0.5337, 0.737], ["O", 0.845, 0.0474, 0.6485], ["O", 0.1066, 0.0683, 0.609], ["Hf", 0.3653, 0.1829, 0.7141], ["O", 0.3187, 0.2754, 0.5827], ["O", 0.8505, 0.9503, 0.4537], ["O", 0.4843, 0.2838, 0.6663], ["O", 0.2562, 0.7497, 0.4554], ["Hf", 0.3308, 0.0636, 0.5942], ["Hf", 0.6162, 0.0539, 0.7857], ["O", 0.1967, 0.7821, 0.6856], ["O", 0.7491, 0.6209, 0.9481], ["Hf", 0.2905, 0.7576, 0.5604], ["O", 0.7469, 0.4025, 0.8678], ["O", 0.1143, 0.6039, 0.5382], ["O", 0.6356, 0.0803, 0.9752], ["O", 0.6348, 0.0779, 0.7115], ["O", 0.0136, 0.3426, 0.4545], ["O", 0.3848, 0.9614, 0.74], ["O", 0.4352, 0.6172, 0.9754], ["O", 0.9214, 0.7795, 0.6676], ["O", 0.26, 0.2261, 0.9773], ["O", 0.2062, 0.9552, 0.8138], ["Hf", 0.542, 0.3804, 0.8421], ["Hf", 0.3811, 0.646, 0.9077], ["O", 0.874, 0.3468, 0.7491], ["O", 0.685, 0.2338, 0.8106], ["O", 0.1458, 0.0507, 0.4535], ["O", 0.4443, 0.7691, 0.8593], ["O", 0.2572, 0.6573, 0.7848], ["Hf", 0.0839, 0.3418, 0.7368], ["O", 0.0272, 0.5488, 0.7224], ["O", 0.961, 0.6547, 0.4544], ["O", 0.9819, 0.7969, 0.8063]]}, "definitions": "The barrier for holes is the channel's valence edge less the insulator's, and that for electrons is the insulator's conduction edge less the channel's. By our own rule, the glass's valence edge passes over one filled level for every 20 anions, which in oxides usually puts it 0.2 to 0.7 eV under the highest, and with nitrogen can put it further. Its conduction edge passes over up to as many empty levels that are spread over fewer than ten atoms.", "run_times": ["r²SCAN and HSE06 on the channel's crystal in our DFT code (8 atoms): 9 s on 16 vCPUs (AMD EPYC).", "melt, quench and vibrations of the glass with PET-MAD, 6 runs (116 atoms): 1,861 to 2,797 s each on 4 vCPUs (AMD EPYC).", "r²SCAN relaxation of the glass in our DFT code, 6 runs (116 atoms): 190 to 754 s each on 16 vCPUs (AMD EPYC, Intel Xeon).", "levels of the glass in our DFT code, once with HSE06 and twice with dielectric-dependent PBE0, 6 runs (116 atoms): 586 to 992 s each on 16 vCPUs (AMD EPYC, Intel Xeon).", "melt and quench of the insulator on the channel with PET-MAD, 10 runs (237 atoms): 567 to 1,120 s each on 16 vCPUs (AMD EPYC, Intel Xeon).", "r²SCAN relaxation of the stack in our DFT code, 10 runs (237 atoms): 98 to 261 s each on 16 vCPUs (AMD EPYC, Intel Xeon)."]}